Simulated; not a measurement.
{"formula": "Pd5AgAu2", "space_group": "Pbam", "property": "plasma frequency and Fermi velocity", "method": {"name": "r²SCAN", "program": "The DFT code and BoltzTraP2 26.3.1", "known_error": "In our tests on 28 metals, its plasma frequencies missed the measured ones by 13% in the median and were mostly too high, most of all in the magnets Fe and FeSn, at 1.7 and 2.6 times the measured."}, "notes": ["BoltzTraP2 interpolated the bands from 6616 irreducible k-points. The sums over the Fermi surface are at 300 K, without spin–orbit coupling. The plasma frequency is Drude's, unscreened. All electrons are taken to have one mean free path λ, which isn't calculated. Correlations that make electrons heavier are left out."], "structure": {"cell": {"a": 5.66, "b": 11.331, "c": 3.944}, "sites": [["Pd", "2a", 0, 0, 0], ["Pd", "4g", 0.0067, 0.2498, 0], ["Pd", "4h", 0.243, 0.8739, 0.5], ["Ag", "2c", 0, 0.5, 0], ["Au", "4h", 0.2476, 0.626, 0.5]], "relaxed_in": "r²SCAN", "starting_structure": "a calculated one from the Alexandria database"}, "values": {"plasma_frequency_eV": 4.74, "rms_fermi_velocity_1e5_m_per_s": 4.44, "resistivity_times_mean_free_path_1e-16_ohm_m2": 12.0, "lowest_plasma_frequency_eV": 4.56, "highest_plasma_frequency_eV": 4.84, "resistivity_times_mean_free_path_along_best_axis_1e-16_ohm_m2": 9.88, "resistivity_times_mean_free_path_along_worst_axis_1e-16_ohm_m2": 14.1}, "ground_state": {"method": "r²SCAN", "program": "dft", "energy_above_hull_meV_per_atom": 2, "magnetic_order": "none"}, "notes_on_the_results": {"notes": ["The plasma frequency is 4.84 eV along c, 4.80 along a and 4.56 along b, with a root mean square of 4.74. On their own k-mesh, these sums have 0.69 states per eV and atom at the Fermi level.", "The resistivity times λ is 9.88 × 10⁻¹⁶ Ω m² along c, 13.0 along a and 14.1 along b, with a harmonic mean of 12.0."]}, "run_times": {"this_property": ["r²SCAN single point with band energies, 28 runs (16 atoms, 180 k-points): from 23 s (bands at 64 k-points) to 88 s (bands at 489 k-points) on 16 vCPUs, summing to 25 min.", "BoltzTraP2, band interpolation and Boltzmann transport, 5 runs (16 atoms, 18 bands): from 8 s (64 irreducible k-points) to 42 s (2,448 irreducible k-points) on 4 vCPUs (AMD EPYC), summing to 89 s.", "BoltzTraP2, band interpolation and Boltzmann transport (16 atoms, 18 bands, 6,616 irreducible k-points): 2.3 min on 32 vCPUs (AMD EPYC).", "Together these used 8.1 vCPU-hours."]}}